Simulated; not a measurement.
{"formula": "BaMoF6", "space_group": "P-1", "property": "effective masses", "method": {"name": "r²SCAN+U without spin–orbit coupling or phonons, as the bare bands' conductivity masses, averaged over each edge's carriers at 300 K", "program": "The DFT code and BoltzTraP2 26.3.1"}, "notes": ["A carrier's mass is the harmonic mean over directions.", "The distance to the next band is the least at one k-point, among the states within 0.1 eV of the edge.", "A density-of-states mass is that of one band with both spins which would hold as many carriers.", "The moments are held in their order, which a real crystal may have lost at 300 K. Another order, even of nearly the same energy, can halve or double a heavy mass.", "These masses can depend strongly on the U, and with the same U two codes differed by a quarter in one of our tests. Real carriers in such a crystal may hop as small polarons, which are left out.", "Coordinates of k are in the reciprocal axes of the conventional cell.", "The remaining notes are on the crystal's structure and ground state.", "The gap in r²SCAN+U may be too narrow, but a U on Mo or W can also open a gap in a crystal that is really a metal.", "r²SCAN+U can choose the wrong magnetic order, or give one to a crystal that really has none.", "With a U, an order of the d orbitals can distort a crystal far more than it really does."], "caution": "Some of these results are doubtful; see the notes after them.", "values": {"electron_mass_mₑ": 12, "electron_masses_by_direction_mₑ": {"at 6° from the normal to the bc plane": 8.2, "at 18° from b": 11, "at 22° from the normal to the ab plane": 35}, "electron_density_of_states_mass_mₑ": 5.7, "effective_density_of_conduction_states_at_300_K_per_cm3": 3.5e+20, "conduction_bottom_at": "zone-boundary point k = (0.5, −0.5, 0)", "distance_to_the_next_conduction_band_of_its_spin_eV": 3.25, "distance_to_the_conduction_bottom_of_the_other_spin_eV": 1.07, "hole_mass_mₑ": 23, "hole_masses_by_direction_mₑ": {"at 21° from [111]": 16, "at 15° from [10−1]": 21, "at 19° from b": 48}, "hole_density_of_states_mass_mₑ": 17, "effective_density_of_valence_states_at_300_K_per_cm3": 1.8e+21, "valence_top_at": "zone-boundary point k = (0, 0.5, 0)", "distance_to_the_next_valence_band_of_its_spin_eV": 0.0, "distance_to_the_valence_top_of_the_other_spin_eV": 2.62}, "structure": {"cell": {"a": 4.779, "b": 4.976, "c": 5.019, "alpha": 96.97, "beta": 97.14, "gamma": 97.62}, "sites": [["Ba", "1a", 0, 0, 0], ["Mo", "1h", 0.5, 0.5, 0.5], ["F", "2i", 0.1662, 0.5687, 0.2698], ["F", "2i", 0.2682, 0.1707, 0.5674], ["F", "2i", 0.4355, 0.7395, 0.8339]], "relaxed_in": "r²SCAN+U (U = 2.7 eV on Mo)", "starting_structure": "a calculated one, made by putting other elements into a structure from the Materials Project or the Crystallography Open Database and relaxing it with the learned potential PET-OMat"}, "ground_state": {"method": "r²SCAN+U", "program": "dft", "energy_above_hull_meV_per_atom": 0, "magnetic_order": "ferromagnetic", "kind_of_order_is_decided_in_this_method": false}, "notes_on_the_results": {"notes": ["The remaining notes are on the crystal's structure and ground state.", "The crystal's relaxation began in space group R-3m with 8 atoms in the primitive cell, and didn't keep that symmetry.", "The magnetic order is undecided, since the lowest states are too close to rank with confidence.", "The gap depends on the order: in r²SCAN+U and on the same k-points, another state, with opposed spins and no net moment, has a gap that is 0.09 eV wider."], "on_the_method": {"known_error": "We have no test on magnets or on bands as narrow as its electrons' and holes', whose masses depend strongly on the functional and the U, and whose real carriers often hop as small polarons."}}, "run_times": {"this_property": ["r²SCAN+U single point with band energies, 4 runs (8 atoms, 360 k-points, spin-polarised): from 19 s (bands at 244 k-points) to 40 s (bands at 320 k-points) on 16 vCPUs (AMD EPYC), summing to 1.8 min.", "BoltzTraP2, band interpolation and Boltzmann transport (8 atoms, 3 bands, 499 irreducible k-points): 6 s on 4 vCPUs (Intel Xeon).", "Together these used 29 vCPU-minutes."]}}